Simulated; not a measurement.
{"formula": "Rh5InAl4", "space_group": "P4/mmm", "property": "relaxed structure and formation energy", "method": {"name": "r²SCAN", "program": "dft", "known_error": "On alloys and other crystals with few anions or none in our tests, it missed measured formation enthalpies by 0.05 eV per atom and volumes by 1.5% on average. Its competing phases and elements may have used one too. Put on one zero, their energies agreed within 0.13 meV per atom in nine of ten, but about one magnetic run in fifty ended in another state."}, "notes": ["A learned potential took the relaxation's first steps, and DFT finished it. No distortion of lower symmetry was looked for, except any that an order of spins or orbitals brings, so the crystal may be unstable against one.", "The hull is built from a list of measured and predicted phases of these elements, in the same method. Most of those were relaxed by a learned potential and then loosely by DFT, which in a few left the potential's cell as it was.", "In our tests the cohesive energies of 22 transition metals missed by 0.4 eV per atom on average, and a compound carries its elements' errors in proportion.", "The states at the Fermi level are averaged over about 0.1 eV.", "A label such as Rh1 counts that element's sites, in the structure's order.", "The formation energy is relative to fcc Rh, tetragonal In and fcc Al.", "Our list of phases has no other structure of this formula, so none was compared."], "values": {"formation_energy_eV_per_atom": -1.033, "energy_above_hull_meV_per_atom": 4, "cohesive_energy_eV_per_atom": 5.43, "band_gap_eV": 0.0, "states_at_fermi_level_per_eV_per_atom": 0.26, "unenhanced_sommerfeld_coefficient_mJ_per_K2_per_mol_of_atoms": 0.61, "density_g_per_cm3": 8.82, "volume_Å3_per_atom": 13.87, "magnetic_order": "none", "dimensions_of_bonding": 3, "is_polar": false, "nearest_neighbours_Å": {"Rh–Al": 2.54, "Rh–In": 2.83}, "neighbours": {"Rh1": "8 Al at 2.58 Å and 6 Rh at 2.97 Å", "Rh2": "8 Al (4 at 2.56 and 4 at 2.61 Å) and 6 Rh (5 at 2.97 and 1 at 2.98 Å)", "Rh3": "4 Al at 2.54 Å, 4 In at 2.83 Å and 5 Rh (4 at 2.97 and 1 at 2.98 Å)", "In": "8 Rh at 2.83 Å and 4 In at 2.97 Å", "Al1": "8 Rh (4 at 2.56 and 4 at 2.58 Å) and 6 Al (4 at 2.97, 1 at 3.01 and 1 at 3.02 Å)", "Al2": "8 Rh (4 at 2.54 and 4 at 2.61 Å) and 5 Al (4 at 2.97 and 1 at 3.02 Å)"}, "shortest_distances_of_other_pairs_Å": {"In–Al": 3.33}, "lowest_mixture_of_other_formulas": [{"formula": "RhAl", "space_group": "Pm-3m", "share_of_atoms": 0.8, "formation_energy_eV_per_atom": -1.167, "structure_is_from": "the Materials Project"}, {"formula": "RhIn", "space_group": "Pm-3m", "share_of_atoms": 0.2, "formation_energy_eV_per_atom": -0.515, "structure_is_from": "the Materials Project"}], "energy_above_that_mixture_meV_per_atom": 4}, "structure": {"cell": {"a": 2.971, "c": 15.715}, "sites": [["Rh", "1a", 0, 0, 0], ["Rh", "2g", 0, 0, 0.1892], ["Rh", "2g", 0, 0, 0.3791], ["In", "1d", 0.5, 0.5, 0.5], ["Al", "2h", 0.5, 0.5, 0.0958], ["Al", "2h", 0.5, 0.5, 0.2881]], "relaxed_in": "r²SCAN", "before_relaxation": {"source": "a calculated one from the Alexandria database", "space_group": "P4/mmm", "cell": {"a": 2.992, "c": 15.904}, "sites": [["Rh", "1a", 0, 0, 0], ["Rh", "2g", 0, 0, 0.1889], ["Rh", "2g", 0, 0, 0.3786], ["In", "1d", 0.5, 0.5, 0.5], ["Al", "2h", 0.5, 0.5, 0.0957], ["Al", "2h", 0.5, 0.5, 0.2877]]}}, "notes_on_the_results": {"notes": ["The relaxed crystal is itself among the listed phases, one from Alexandria.", "No lower state came from starting with parallel spins."]}, "run_times": {"relaxation_and_ground_state": ["The learned potential PET-MAD, first guess at the structure, which DFT may not use (10 atoms): 9 s on 4 vCPUs (Intel Xeon).", "r²SCAN single point, 5 runs (10 atoms): from 11 s (288 k-points, light settings) to 16 s (288 k-points, spin-polarised, light settings) on 4 vCPUs (AMD EPYC), summing to 70 s.", "r²SCAN relaxation, 2 runs (10 atoms): 9 s (324 k-points, 5 steps) and 12 s (676 k-points, 4 steps) on 16 vCPUs (AMD EPYC).", "r²SCAN single point with band energies (10 atoms, 507 k-points, bands at 169 k-points): 10 s on 16 vCPUs (AMD EPYC).", "Together these used 14 vCPU-minutes."]}}